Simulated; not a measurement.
{"formula": "Ti2Nb3Si4", "space_group": "P2_1/c", "property": "relaxed structure and formation energy", "method": {"name": "r²SCAN", "program": "dft", "known_error": "On alloys and other crystals with few anions or none in our tests, it missed measured formation enthalpies by 0.05 eV per atom and volumes by 1.5% on average. Its competing phases and elements may have used any of our builds. Put on one zero, their energies agreed within 0.13 meV per atom in nine of ten, but about one magnetic run in fifty ended in another state."}, "notes": ["A learned potential took the relaxation's first steps, and DFT finished it. No distortion of lower symmetry was looked for, except any that an order of spins or orbitals brings, so the crystal may be unstable against one.", "The hull is built from a list of measured and predicted phases of these elements, in the same method. Most of those were relaxed by a learned potential and then loosely by DFT, which in a few left the potential's cell as it was.", "In our tests the cohesive energies of 22 transition metals missed by 0.4 eV per atom on average, and a compound carries its elements' errors in proportion.", "The states at the Fermi level are averaged over about 0.1 eV.", "A label such as Nb1 counts that element's sites, in the structure's order.", "The formation energy is relative to ω-Ti (lower in r²SCAN than its usual form), bcc Nb and diamond Si.", "Our list of phases has no other structure of this formula, so none was compared."], "values": {"formation_energy_eV_per_atom": -0.742, "energy_above_hull_meV_per_atom": 47, "cohesive_energy_eV_per_atom": 6.0, "band_gap_eV": 0.0, "states_at_fermi_level_per_eV_per_atom": 0.37, "unenhanced_sommerfeld_coefficient_mJ_per_K2_per_mol_of_atoms": 0.88, "density_g_per_cm3": 5.71, "volume_Å3_per_atom": 15.73, "magnetic_order": "none", "dimensions_of_bonding": 3, "is_polar": false, "nearest_neighbours_Å": {"Si–Si": 2.38, "Nb–Si": 2.51, "Ti–Si": 2.65}, "neighbours": {"Ti": "7 Si at 2.65 to 2.96 Å, 8 Nb at 3.13 to 3.64 Å and 3 Ti (1 at 3.33 and 2 at 3.45 Å)", "Nb1": "6 Si (2 at 2.62, 2 at 2.65 and 2 at 2.72 Å), 4 Nb (2 at 2.90 and 2 at 2.95 Å) and 4 Ti at 3.18 Å", "Nb2": "6 Si at 2.51 to 2.67 Å, 4 Nb (1 at 2.90, 1 at 2.95 and 2 at 3.41 Å) and 6 Ti at 3.13 to 3.64 Å", "Si1": "1 Si at 2.38 Å, 5 Nb at 2.54 to 2.65 Å and 3 Ti (1 at 2.68, 1 at 2.69 and 1 at 2.96 Å)", "Si2": "1 Si at 2.50 Å, 4 Nb (2 at 2.51, 1 at 2.67 and 1 at 2.72 Å) and 4 Ti at 2.65 to 2.87 Å"}, "lowest_mixture_of_other_formulas": [{"formula": "TiNb2Si2", "space_group": "P4/mbm", "share_of_atoms": 0.556, "formation_energy_eV_per_atom": -0.817, "structure_is_from": "OQMD"}, {"formula": "Ti3Nb2Si4", "space_group": "P4_12_12", "share_of_atoms": 0.333, "formation_energy_eV_per_atom": -0.824, "structure_is_by_analogy": true}, {"formula": "NbSi2", "space_group": "P6_422", "share_of_atoms": 0.111, "formation_energy_eV_per_atom": -0.535, "structure_is_from": "the Materials Project"}], "energy_above_that_mixture_meV_per_atom": 47}, "structure": {"cell": {"a": 6.748, "b": 6.776, "c": 6.563, "beta": 109.3}, "sites": [["Ti", "4e", 0.3135, 0.172, 0.4393], ["Nb", "2a", 0, 0, 0], ["Nb", "4e", 0.2494, 0.6816, 0.2554], ["Si", "4e", 0.0207, 0.1279, 0.6301], ["Si", "4e", 0.4257, 0.5282, 0.6489]], "relaxed_in": "r²SCAN", "before_relaxation": {"source": "a calculated one from the Alexandria database", "space_group": "P2_1/c", "cell": {"a": 6.777, "b": 6.802, "c": 6.581, "beta": 109.28}, "sites": [["Ti", "4e", 0.3145, 0.1713, 0.4401], ["Nb", "2a", 0, 0, 0], ["Nb", "4e", 0.2497, 0.6813, 0.2556], ["Si", "4e", 0.0222, 0.1289, 0.6309], ["Si", "4e", 0.4254, 0.5278, 0.6495]]}}, "notes_on_the_results": {"notes": ["No lower state came from starting with parallel or opposed spins."]}, "run_times": {"relaxation_and_ground_state": ["The learned potential PET-MAD, first guess at the structure, which DFT may not use (18 atoms): 13 s on 4 vCPUs (AMD EPYC).", "r²SCAN single point (18 atoms, 36 k-points, spin-polarised): 25 s on 4 vCPUs (AMD EPYC).", "r²SCAN single point, 11 runs: from 7 s (18 atoms, 126 k-points, light settings) to 31 s (36 atoms, 72 k-points, spin-polarised, light settings) on 16 vCPUs (AMD EPYC), summing to 3.2 min.", "r²SCAN relaxation (18 atoms, 150 k-points, 6 steps): 19 s on 16 vCPUs (AMD EPYC).", "r²SCAN single point with band energies (18 atoms, 150 k-points, bands at 246 k-points): 24 s on 16 vCPUs (AMD EPYC).", "Together these used 66 vCPU-minutes."]}}